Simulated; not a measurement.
{"formula": "Co", "space_group": "P6_3/mmc", "property": "sound speeds, the Debye temperature, and rough estimates of the thermal conductivity", "method": {"name": "Christoffel's equation for sound, starting from the crystal as relaxed in optB86b-vdW", "program": "VASP 6.6.1", "run_in": "optB86b-vdW", "by_quantity": ["Debye temperature, longitudinal speed of sound, transverse speed of sound: optB86b-vdW, from the elastic constants"], "in_general": "The elastic constants, from strained cells in the ground state's own method, give the speeds and the Debye temperature. Cahill's model gives the conductivity of a glass, and Slack's formula a rough one for the crystal, with no scattering calculated and the anharmonicity guessed from Poisson's ratio. In our test on 51 measured crystals, with r²SCAN's elastic constants, Slack's was typically off by a factor of 2.6, either way. The ground state's own program gives the stresses. Our own scripts fit the elastic constants to them, and apply the published formulas."}, "values": {"longitudinal_sound_speed_of_a_polycrystal_in_km/s": 6.45, "shear_sound_speed_of_a_polycrystal_in_km/s": 3.51, "Debye_mean_of_the_sound_speeds_in_km/s": 3.91, "highest_sound_speed_in_any_direction_in_km/s": 6.91, "lowest_sound_speed_in_any_direction_in_km/s": 3.36, "acoustic_impedance_of_a_polycrystal_in_MRayl": 59.6, "Debye_temperature_from_the_elastic_constants_in_K": 530, "least_lattice_thermal_conductivity_at_300_K_by_Cahill's_model_in_W/(m_K)": 1.27, "lattice_thermal_conductivity_at_300_K_by_Slack's_formula_in_W/(m_K)": null}, "structure": {"cell": {"a": 2.473, "c": 3.995}, "sites": [["Co", "2c", "1/3", "2/3", 0.25]], "relaxed_in": "optB86b-vdW", "starting_structure": "a measured one from the Crystallography Open Database"}, "notes_on_the_results": {"notes": ["Sound, from the elastic constants by VASP's optB86b-vdW: in a polycrystal 6.45 km/s lengthwise and 3.51 in shear, from a bulk modulus of 232 GPa, a shear modulus of 114 GPa and a density of 9.25 g/cm³. Its acoustic impedance is 59.6 MRayl.", "The three waves' speeds in km/s are 6.51, 3.37 and 3.36 along a; 6.91, 3.37 and 3.37 along c. Over all directions they range from 3.36 to 6.91.", "Debye temperature: 530 K, from a mean speed of 3.91 km/s, which is over the single crystal's directions and weights the slowest waves most.", "Cahill's model gives 1.27 W/(m K) at 300 K for the conductivity that its lattice would have as a glass, which is roughly the least that it could have.", "In optB86b-vdW it is a metal, whose electrons carry and scatter heat, so Slack's estimate is left out."]}, "run_times": {"this_calculation": ["The learned potential PET-OMat, finite-difference Hessian to precondition DFT's relaxation, 5 runs (2 atoms): 1 to 7 s each on 4 vCPUs (AMD EPYC), summing to 16 s.", "VASP, optB86b-vdW relaxation in a fixed cell for the elastic constants, 5 runs (2 atoms, 22,869 k-points, spin-polarised): from 2.4 min (1 step) to 65 min (3 steps) on 16 vCPUs, summing to 2.1 h.", "Together these used 34 vCPU-hours."]}}